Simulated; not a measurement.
{"title": "Al in place of C, by its depth in H-covered diamond(111)", "sort": "surface segregation", "process": "epitaxy on diamond from the vapour, or its doping, pretreatment or contamination", "equation": "Al (deep) + C (shallow) → Al (shallow) + C (deep)", "surface": "H-covered diamond(111): unreconstructed. Each dangling bond bears H.", "series": [{"series": "surface segregation, as the crystal changes (dopant: Al; face: (111); cover: H)", "what_changes": "the crystal", "here": "diamond"}, {"series": "surface segregation, as the dopant changes (crystal: diamond; face: (111); cover: H)", "what_changes": "the dopant", "here": "Al"}, {"series": "surface segregation, as the face changes (dopant: Al; crystal: diamond; cover: H)", "what_changes": "the face", "here": "(111)"}], "method": {"slab": "The slab has 12 atomic layers, and was built at the bulk's r²SCAN+rVV10 lattice constants. Its lowest two layers are held, as is the underside's ending of H. The top's reconstruction and cover were chosen, and weren't tested against others. The dopant was relaxed from the lattice's sites. No other form, such as an interstitial, was searched for. For this record DFT relaxed all but the 48 held atoms of the slab's 224 (AlC₁₉₁H₃₂), in a periodic cell of 10.06 by 10.06 Å at 120° (0.88 nm²) that is 25 Å high.", "dft": "Plane-wave PAW DFT in our DFT code, with a cutoff of 510 eV (around which the plane waves fade out), a 2×2 mesh of k-points shifted from Γ by 0.5 and 0.5 of a step, Gaussian smearing of 0.02 eV and a dipole correction. Each gas is one molecule in a box, at the same cutoff. Structures were converged on r²SCAN+rVV10's own forces, to 0.03 eV/Å unless a doubt says otherwise, by our optimiser, in which a learned potential only chooses the next point. Each energy is then a single point with a search for lower electronic states, magnetic ones included. The values in HSE06-D3(BJ), rev-vdW-DF2 and RPBE are such single points on r²SCAN+rVV10's structures, and not those methods' own minima or saddles. RPBE has no dispersion term, so can put a state that dispersion binds, as it does a large adsorbed molecule, far too high.", "search": "Each slab was relaxed by DFT from the built lattice, with no search for rebuilt forms, so a lower form may exist."}, "known_errors": ["This sort of step missed our check against measurements. Against 6 measured segregation enthalpies on Si(001) and Ge(001), r²SCAN+rVV10 was off by 0.29 eV on average (53% of their mean size), and too low in 4. On the same structures the error was 0.30 eV (53%) in HSE06-D3(BJ), 0.26 eV (47%) in rev-vdW-DF2, 0.28 eV (51%) in RPBE. Of 9 differences over 0.3 eV between those cases, r²SCAN+rVV10 had the right sign in 8, and was off by 0.39 eV (72%) on average. The references are all one laboratory's, from growth that may not have reached equilibrium, and no compound was checked.", "On our structures, mostly of non-metals, VASP's single points repeated 133 of r²SCAN+rVV10's barriers to 0.008 eV on average (1% of their mean size), and 159 reaction energies to 0.012 eV (1%). A finer k-mesh moved such values by under 0.01 eV on average (under 1%), and by 0.17 eV at most.", "Segregation energies can depend more on the k-mesh than that average, where the dopant gives a carrier. A dopant can also give its carrier to the surface's own states, and its energy then needn't have levelled off by the deep reference's layer.", "Energies are electronic ones, extrapolated to no smearing, with no zero-point, thermal or entropy terms and no spin–orbit coupling. They hold for this slab and coverage, and the slab's size wasn't varied for this case."], "values": [{"quantity": "segregation energy to the top atomic layer", "definition": "The neutral slab's energy with the Al atom there, less that with it in the eighth atomic layer, so it's negative where the shallower site is favoured. There is one Al atom to 88 Å² of the face, so neither state is the dilute bulk's. In a covered site the Al atom starts bonded to that site's H.", "eV": {"r²SCAN+rVV10": -3.31, "HSE06-D3(BJ)": -3.28, "rev-vdW-DF2": -3.29, "RPBE": -3.24}, "agreement": "The slab's 3 methods with dispersion agree on the sign, and span 0.03 eV, or 1% of r²SCAN+rVV10's value. RPBE, without dispersion, has the same sign as r²SCAN+rVV10."}, {"quantity": "segregation energy to the second atomic layer", "definition": "As for the value before, at this site.", "eV": {"r²SCAN+rVV10": -1.61, "HSE06-D3(BJ)": -1.48, "rev-vdW-DF2": -1.51, "RPBE": -1.46}, "agreement": "The slab's 3 methods with dispersion agree on the sign, and span 0.13 eV, or 8% of r²SCAN+rVV10's value. RPBE, without dispersion, has the same sign as r²SCAN+rVV10."}, {"quantity": "segregation energy to the third atomic layer", "definition": "As for the value before, at this site.", "eV": {"r²SCAN+rVV10": -0.96, "HSE06-D3(BJ)": -0.97, "rev-vdW-DF2": -0.94, "RPBE": -0.98}, "agreement": "The slab's 3 methods with dispersion agree on the sign, and span 0.03 eV, or 3% of r²SCAN+rVV10's value. RPBE, without dispersion, has the same sign as r²SCAN+rVV10."}, {"quantity": "segregation energy to the fourth atomic layer", "definition": "As for the value before, at this site.", "eV": {"r²SCAN+rVV10": -0.09, "HSE06-D3(BJ)": -0.1, "rev-vdW-DF2": -0.1, "RPBE": -0.1}, "agreement": "The slab's 3 methods with dispersion agree on the sign, and span 0.01 eV. RPBE, without dispersion, has the same sign as r²SCAN+rVV10."}, {"quantity": "segregation energy to the top atomic layer, with that site's H gone to the gas as ½ H₂", "definition": "The energy of the slab with a bare Al atom in its top layer and of half a H₂ molecule, less that of the wholly covered slab with the Al atom in the eighth atomic layer.", "eV": {"r²SCAN+rVV10": -1.34, "HSE06-D3(BJ)": -1.66, "rev-vdW-DF2": -1.42, "RPBE": -1.34}, "agreement": "The slab's 3 methods with dispersion agree on the sign, and span 0.32 eV, or 24% of r²SCAN+rVV10's value. RPBE, without dispersion, has the same sign as r²SCAN+rVV10."}], "notes": ["In HSE06-D3(BJ) the atoms' moments differ much from r²SCAN+rVV10's in the state “Al in the top atomic layer”, the state “Al in the second atomic layer”, the state “Al in the third atomic layer”, the state “Al in the fourth atomic layer” and the state “Al in the eighth atomic layer”."], "states": {"about": "All of these are r²SCAN+rVV10's, unless a key names another method. An atom's number is its place in the cell, and a bonded neighbour is any atom within about 1.3 times the sum of the covalent radii, which at a saddle can be a mere contact. A slab's gap and edges are those of the whole thin slab at its k-points, surface states and underside included, so they aren't the material's own. Those points omit Γ, so they can overstate even the slab's gap, and serve only to compare states. Where a molecule has no bound empty level, its LUMO is a state of its box. The dipole is the whole cell's, and is positive where its positive end is on top.", "each": [{"state": "Al in the top atomic layer", "formula": "AlC₁₉₁H₃₂", "forms_relaxed_by_dft": 1, "bonded_neighbours_Å": {"Al6": "H223 1.59, C22 1.87, C18 1.93, C23 1.94"}, "bader_charges_e": {"Al6": 2.37}, "gap_eV": {"r²SCAN+rVV10": 0.0, "HSE06-D3(BJ)": 0.72}, "band_edges_from_the_vacuum_eV": {"HSE06-D3(BJ)": {"highest_filled": -3.98, "lowest_empty": -3.26}}, "dipole_e_Å": -0.27, "positions_Å": "Al6 2.49 2.92 18.44; C18 2.54 1.32 17.35; C22 1.15 3.69 17.39; C23 3.90 3.68 17.35; H223 2.56 2.88 20.03"}, {"state": "Al in the second atomic layer", "formula": "AlC₁₉₁H₃₂", "forms_relaxed_by_dft": 1, "bonded_neighbours_Å": {"Al18": "C2 1.79, C6 1.82, C1 1.82, C34 1.92"}, "bader_charges_e": {"Al18": 2.4}, "gap_eV": {"r²SCAN+rVV10": 0.0, "HSE06-D3(BJ)": 0.26}, "band_edges_from_the_vacuum_eV": {"HSE06-D3(BJ)": {"highest_filled": -3.97, "lowest_empty": -3.7}}, "dipole_e_Å": -0.15, "positions_Å": "C1 0.97 0.58 18.07; C2 4.03 0.57 18.09; C6 2.49 3.23 18.07; Al18 2.53 1.45 17.69; C34 2.51 1.46 15.77"}, {"state": "Al in the third atomic layer", "formula": "AlC₁₉₁H₃₂", "forms_relaxed_by_dft": 1, "bonded_neighbours_Å": {"Al34": "11 C at 1.79 to 2.55"}, "bader_charges_e": {"Al34": 2.41}, "gap_eV": {"r²SCAN+rVV10": 0.0, "HSE06-D3(BJ)": 0.49}, "band_edges_from_the_vacuum_eV": {"HSE06-D3(BJ)": {"highest_filled": -3.82, "lowest_empty": -3.33}}, "dipole_e_Å": -0.22, "positions_Å": "C1 1.20 0.70 18.02; C2 3.82 0.70 18.02; C6 2.51 2.97 18.02; C18 2.51 1.45 17.86; C33 -0.04 1.47 15.82; Al34 2.50 1.46 16.03; C38 1.22 3.66 15.82; C39 3.77 3.64 15.83; C45 1.25 -0.73 15.83; C50 2.53 -0.19 15.24; C54 1.11 2.27 15.25; C55 3.94 2.26 15.24"}, {"state": "Al in the fourth atomic layer", "formula": "AlC₁₉₁H₃₂", "forms_relaxed_by_dft": 1, "bonded_neighbours_Å": {"Al54": "8 C at 1.76 to 2.55"}, "bader_charges_e": {"Al54": 2.41}, "gap_eV": {"r²SCAN+rVV10": 0.0, "HSE06-D3(BJ)": 0.41}, "band_edges_from_the_vacuum_eV": {"HSE06-D3(BJ)": {"highest_filled": -3.58, "lowest_empty": -3.18}}, "dipole_e_Å": -0.03, "positions_Å": "C33 -0.20 1.36 15.95; C34 2.69 1.35 15.94; C38 1.24 3.86 15.95; C49 -0.01 -0.01 15.33; C50 2.55 -0.02 15.34; Al54 1.27 2.17 15.31; C55 3.81 2.16 15.34; C59 2.52 4.37 15.33; C70 1.25 2.18 13.55"}, {"state": "Al in the eighth atomic layer", "formula": "AlC₁₉₁H₃₂", "forms_relaxed_by_dft": 1, "bonded_neighbours_Å": {"Al114": "8 C at 1.76 to 2.55"}, "bader_charges_e": {"Al114": 2.41}, "gap_eV": {"r²SCAN+rVV10": 0.0, "HSE06-D3(BJ)": 0.38}, "band_edges_from_the_vacuum_eV": {"HSE06-D3(BJ)": {"highest_filled": -3.49, "lowest_empty": -3.11}}, "dipole_e_Å": 0.06, "positions_Å": "C97 1.05 0.63 11.83; C98 3.95 0.62 11.82; C102 2.50 3.13 11.82; Al114 2.52 1.45 11.21; C115 5.07 1.43 11.22; C119 3.78 3.65 11.22; C125 1.24 -0.74 11.22; C126 3.81 -0.75 11.22; C130 2.51 1.46 9.46"}, {"state": "Al in the top atomic layer, without that site's H", "formula": "AlC₁₉₁H₃₁", "forms_relaxed_by_dft": 1, "bonded_neighbours_Å": {"Al6": "C18 1.80, C23 1.80, C22 1.80"}, "bader_charges_e": {"Al6": 2.27}, "gap_eV": {"r²SCAN+rVV10": 0.49, "HSE06-D3(BJ)": 1.24}, "band_edges_from_the_vacuum_eV": {"r²SCAN+rVV10": {"highest_filled": -3.04, "lowest_empty": -2.55}, "HSE06-D3(BJ)": {"highest_filled": -3.41, "lowest_empty": -2.17}}, "dipole_e_Å": 0.13, "positions_Å": "Al6 2.52 2.90 18.15; C18 2.52 1.27 17.38; C22 1.10 3.72 17.38; C23 3.93 3.72 17.38"}, {"state": "H₂ in the gas", "formula": "H₂", "bonded_neighbours_Å": {"H1": "H2 0.74"}, "bader_charges_e": {"H1": 0.0}, "homo_lumo_gap_eV": {"r²SCAN+rVV10": 10.91, "HSE06-D3(BJ)": 11.48}}]}, "run_times": ["r²SCAN+rVV10 relaxation in our DFT code, with the learned potential PET-MAD choosing the steps, 6 runs (223 to 224 atoms): 128 to 911 s each on 16 vCPUs (AMD EPYC, Intel Xeon).", "r²SCAN+rVV10 single point in our DFT code, with a search for lower electronic states, 6 runs (223 to 224 atoms): 206 to 347 s each on 16 vCPUs (AMD EPYC, AMD EPYC 9755, Intel Xeon, Intel Xeon 6975P-C).", "r²SCAN+rVV10 relaxation of a molecule in our DFT code, with the learned potential PET-MAD choosing the steps (2 atoms): 15 s on 8 vCPUs (AMD EPYC).", "r²SCAN+rVV10 single point of a molecule in our DFT code, with a search for lower electronic states (2 atoms): 18 s on 8 vCPUs (AMD EPYC).", "rev-vdW-DF2 single point in our DFT code, with a search for lower electronic states, 6 runs (223 to 224 atoms): 87 to 313 s each on 16 vCPUs (AMD EPYC, Intel Xeon).", "RPBE single point in our DFT code, with a search for lower electronic states, 6 runs (223 to 224 atoms): 72 to 339 s each on 16 vCPUs (AMD EPYC, Intel Xeon, Intel Xeon 6975P-C).", "HSE06-D3(BJ) single point in our DFT code, with a search for lower electronic states, 6 runs (223 to 224 atoms): 19 to 61 s each on one H100.", "rev-vdW-DF2 single point of a molecule in our DFT code, with a search for lower electronic states (2 atoms): 9 s on 8 vCPUs (AMD EPYC).", "RPBE single point of a molecule in our DFT code, with a search for lower electronic states (2 atoms): 6 s on 8 vCPUs (AMD EPYC).", "HSE06-D3(BJ) single point of a molecule in our DFT code, with a search for lower electronic states (2 atoms): 9 s on 8 vCPUs (AMD EPYC).", "ωB97M-V single point of a molecule in our DFT code, with a search for lower electronic states (2 atoms): 22 s on 8 vCPUs (AMD EPYC)."]}